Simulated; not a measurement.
{"formula": "La2O3", "space_group": "Ia-3", "property": "relaxed structure and ground state", "method": {"name": "PBE0", "program": "dft", "in_general": "The crystal is relaxed with density functional theory in a plane-wave PAW code, using PBE0, a hybrid functional with a quarter of exact exchange, with spin. DFT starts from a learned potential's guess (PET-MAD or PET-OMat) where that lies near the starting structure, and from the starting structure too where the guess goes far. A few collinear magnetic orders are tried wherever a moment survives, and the relaxation keeps the starting symmetry unless such an order lowers it. All this is at 0 K, for perfectly ordered crystals, without zero-point energy, spin–orbit coupling, a Hubbard U or long-range dispersion forces. Here r²SCAN relaxes each crystal first and searches its magnetic orders. PBE0 then relaxes it again on a coarser k-mesh, and its energy is corrected to the usual mesh by the change that r²SCAN shows between the two. In HSE06, where we tested it, that leaves an error of about 2 meV per atom in an insulator, and up to 20 in a metal. Where both functionals give a crystal no moments and a gap of over 0.15 eV, and r²SCAN shows that the coarser mesh displaces its structure, that is corrected in the same way."}, "structure": {"cell": {"a": 11.349}, "sites": [["La", "8a", 0, 0, 0], ["La", "24d", 0.2791, 0, 0.25], ["O", "48e", 0.1019, 0.1394, 0.6286]], "relaxed_in": "PBE0", "starting_structure": "a calculated one from the Materials Project", "before_relaxation": {"space_group": "Ia-3", "cell": {"a": 11.36}, "sites": [["La", "8a", 0, 0, 0], ["La", "24d", 0.2785, 0, 0.25], ["O", "48e", 0.1021, 0.1395, 0.6283]]}}, "values": {"volume_Å3_per_atom": 18.27, "density_g_per_cm3": 5.92, "formation_energy_eV_per_atom": -3.57, "band_gap_eV": 5.67, "least_direct_gap_eV": 5.84, "magnetic_order": "none"}, "measured": ["Measured at an unlisted temperature: a = 11.420 Å (Bommer, Zeitschrift für anorganische und allgemeine Chemie 241, 273, 1939; COD 1537842). Cells that old were often given in kX units, and so may be 0.2% too short. The relaxed volume is 1.9% smaller. Only the cell is compared, since that entry's coordinates are uncertain."], "notes_on_the_results": {"notes": ["Relaxed La₂O₃: space group Ia-3, 40 atoms in the primitive cell, 18.27 Å³ per atom, 5.92 g/cm³", "Neighbours: La1 has 6 O at 2.44 Å [LaO₆ octahedron, angles 78 to 102°]. La2 has 6 O (2 at 2.41, 2 at 2.42 and 2 at 2.49 Å). O has 4 La at 2.41 to 2.49 Å. The shortest La–La distance is 3.79 Å.", "Formation energy: −3.570 eV per atom, from double hcp La (space group P6_3/mmc) and O₂ molecules.", "Magnetism: no moments.", "r²SCAN had relaxed the crystal to 18.42 Å³ per atom.", "Band gap (PBE0): 5.67 eV, indirect, from H to Γ. The least direct gap is 5.84 eV, at Γ. On this structure r²SCAN's gap is 3.90 eV, and its least direct gap is 4.07 eV."]}, "run_times": {"this_calculation": ["The learned potential PET-MAD, first guess at the structure, which DFT may not use (40 atoms): 15 s on 4 vCPUs (AMD EPYC).", "r²SCAN single point, 3 runs (40 atoms): from 11 s (4×4×4 k-mesh) to 12 s (3×3×3 k-mesh, spin-polarised) on 16 vCPUs (AMD EPYC), summing to 34 s.", "r²SCAN single point (40 atoms, 2×2×2 k-mesh): 15 s on 4 vCPUs (Intel Xeon).", "r²SCAN relaxation (40 atoms, 3×3×3 k-mesh, 6 steps): 13 s on 16 vCPUs (AMD EPYC).", "PBE0 relaxation (40 atoms, 2×2×2 k-mesh, 4 steps): 3.6 min on 16 vCPUs (Intel Xeon).", "r²SCAN single point with band energies, 3 runs (40 atoms, 3×3×3 k-mesh): from 14 s (bands at 14 k-points) to 20 s (bands at 19 k-points) on 16 vCPUs, summing to 54 s.", "PBE0 single point with band energies (40 atoms, 2×2×2 k-mesh, bands at 1 k-point): 56 s on 16 vCPUs (AMD EPYC).", "Together these used 1.7 vCPU-hours."]}}